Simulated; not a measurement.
{"formula": "Li5CuTe3", "space_group": "C2/c", "property": "relaxed structure and formation energy", "method": {"name": "r²SCAN", "program": "dft", "known_error": "On compounds other than oxides and halides in our tests, it missed measured formation enthalpies by 0.06 eV per atom and volumes by 1.6% on average. Its competing phases and elements may have used any of our builds. Put on one zero, their energies agreed within 0.13 meV per atom in nine of ten, but about one magnetic run in fifty ended in another state."}, "notes": ["A learned potential took the relaxation's first steps, and DFT finished it. No distortion of lower symmetry was looked for, except any that an order of spins or orbitals brings, so the crystal may be unstable against one.", "The values with spin–orbit coupling rest on a further run, with no atom moved. All the others leave it out.", "The hull is built from a list of measured and predicted phases of these elements, in the same method. Most of those were relaxed by a learned potential and then loosely by DFT, which in a few left the potential's cell as it was.", "In our tests the cohesive energies of 22 transition metals missed by 0.4 eV per atom on average, and a compound carries its elements' errors in proportion.", "A label such as Li1 counts that element's sites, in the structure's order.", "The formation energy is relative to bcc Li, fcc Cu and trigonal Te.", "Our list of phases has no other structure of this formula, so none was compared.", "r²SCAN puts Cu's and Ag's filled d levels too high, so such a compound's gap is typically 0.6 to 1.1 eV too narrow, and can close.", "With spin–orbit coupling a gap in r²SCAN is usually too narrow, so it needn't be nearer the real one than the gap without."], "structure": {"cell": {"a": 14.324, "b": 6.413, "c": 9.062, "beta": 108.41}, "sites": [["Li", "4e", 0, 0.2489, 0.25], ["Li", "8f", 0.1643, 0.2494, 0.5835], ["Li", "8f", 0.1646, 0.2503, 0.081], ["Cu", "4e", 0, 0.7438, 0.25], ["Te", "4a", 0, 0, 0], ["Te", "8f", 0.1631, 0.4932, 0.8314]], "relaxed_in": "r²SCAN", "before_relaxation": {"source": "a calculated one from the Alexandria database", "space_group": "C2/c", "cell": {"a": 14.367, "b": 6.436, "c": 9.092, "beta": 108.41}, "sites": [["Li", "4e", 0, 0.249, 0.25], ["Li", "8f", 0.1643, 0.2495, 0.5834], ["Li", "8f", 0.1645, 0.2502, 0.0806], ["Cu", "4e", 0, 0.7442, 0.25], ["Te", "4a", 0, 0, 0], ["Te", "8f", 0.1635, 0.494, 0.8315]]}}, "values": {"formation_energy_eV_per_atom": -0.969, "energy_above_hull_meV_per_atom": 40, "cohesive_energy_eV_per_atom": 3.03, "band_gap_eV": 2.02, "gap_is_direct": true, "least_direct_gap_eV": 2.02, "density_g_per_cm3": 4.05, "volume_Å3_per_atom": 21.94, "magnetic_order": "none", "formation_energy_with_spin_orbit_eV_per_atom": -0.962, "band_gap_with_spin_orbit_eV": 1.87, "least_direct_gap_with_spin_orbit_eV": 1.87, "dimensions_of_bonding": 3, "is_polar": false, "nearest_neighbours_Å": {"Cu–Te": 2.69, "Li–Te": 2.74}, "neighbours": {"Li1": "4 Te at 2.77 Å, 2 Cu at 3.17 and 3.24 Å and 4 Li at 3.19 Å [LiTe₄ tetrahedron]", "Li2": "4 Te at 2.74 to 2.86 Å and 1 Cu at 3.17 Å [LiTe₄ tetrahedron]", "Li3": "4 Te at 2.74 to 2.82 Å, 1 Cu at 3.18 Å and 5 Li at 3.19 to 3.25 Å [LiTe₄ tetrahedron]", "Cu": "4 Te (2 at 2.69 and 2 at 2.80 Å) and 6 Li (3 at 3.17, 2 at 3.18 and 1 at 3.24 Å) [CuTe₄ tetrahedron]", "Te1": "6 Li (4 at 2.75 and 2 at 2.77 Å) and 2 Cu at 2.80 Å [TeLi₆Cu₂ cube]", "Te2": "1 Cu at 2.69 Å and 7 Li at 2.74 to 2.86 Å [TeCuLi₇ cube]"}, "lowest_mixture_of_other_formulas": [{"formula": "Li2Te", "space_group": "Fm-3m", "share_of_atoms": 0.833, "formation_energy_eV_per_atom": -1.196, "structure_is_from": "the Materials Project"}, {"formula": "Cu7Te4", "space_group": "P-3m1", "share_of_atoms": 0.153, "formation_energy_eV_per_atom": -0.081, "structure_is_from": "OQMD"}, {"formula": "Cu", "share_of_atoms": 0.014}], "energy_above_that_mixture_meV_per_atom": 40}, "notes_on_the_results": {"notes": ["Through its 4 Te, Li1 shares edges with 4 Li and 2 Cu, and corners with 14 Li (Li–Te–Li 108 to 180°) and 2 Cu. Through their 4 Te, Li2 and Li3 each share edges with 5 Li and 1 Cu, and corners with 13 Li (Li–Te–Li 108 to 180°) and 3 Cu. Through its 4 Te, Cu shares edges with 6 Li, and corners with 14 Li and 2 Cu (Cu–Te–Cu 180°).", "The relaxed crystal is itself among the listed phases, one from Alexandria.", "No moments survive from a start with parallel spins.", "The band gap is direct, at Γ."]}, "run_times": {"relaxation_and_ground_state": ["The learned potential PET-MAD, first guess at the structure, which DFT may not use (18 atoms): 10 s on 4 vCPUs (AMD EPYC).", "r²SCAN single point, 2 runs (18 atoms): 17 s (15 k-points) and 38 s (30 k-points, spin-polarised) on 4 vCPUs (Intel Xeon).", "r²SCAN single point (18 atoms, 108 k-points): 14 s on 16 vCPUs (Intel Xeon).", "r²SCAN relaxation (18 atoms, 30 k-points, 4 steps): 11 s on 16 vCPUs (Intel Xeon).", "r²SCAN single point with band energies, 2 runs (18 atoms, 30 k-points): 5 s (bands at 21 k-points) and 12 s (bands at 78 k-points) on 16 vCPUs.", "r²SCAN+SOC single point with band energies, 2 runs (18 atoms, 15 k-points): 15 s (bands at 9 k-points) and 20 s (with a search for the band edges over many further k-points) on 16 vCPUs (Intel Xeon).", "Together these used 25 vCPU-minutes."]}}